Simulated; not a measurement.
{"formula": "GaZrS", "space_group": "P4/nmm", "property": "relaxed structure and formation energy", "method": {"name": "r²SCAN", "program": "dft", "known_error": "On compounds other than oxides and halides in our tests, it missed measured formation enthalpies by 0.06 eV per atom and volumes by 1.6% on average. Its competing phases and elements may have used any of our builds. Put on one zero, their energies agreed within 0.13 meV per atom in nine of ten, but about one magnetic run in fifty ended in another state."}, "notes": ["A learned potential took the relaxation's first steps, and DFT finished it. No distortion of lower symmetry was looked for, except any that an order of spins or orbitals brings, so the crystal may be unstable against one.", "The hull is built from a list of measured and predicted phases of these elements, in the same method. Most of those were relaxed by a learned potential and then loosely by DFT, which in a few left the potential's cell as it was.", "In our tests the cohesive energies of 22 transition metals missed by 0.4 eV per atom on average, and a compound carries its elements' errors in proportion.", "The states at the Fermi level are averaged over about 0.1 eV.", "Our list of phases has no other structure of this formula, so none was compared."], "structure": {"origin_choice": 2, "cell": {"a": 3.588, "c": 8.347}, "sites": [["Ga", "2a", 0.75, 0.25, 0], ["Zr", "2c", 0.25, 0.25, 0.2841], ["S", "2c", 0.25, 0.25, 0.6194]], "relaxed_in": "r²SCAN", "before_relaxation": {"source": "a calculated one from the Alexandria database", "space_group": "P4/nmm", "origin_choice": 2, "cell": {"a": 3.604, "c": 8.386}, "sites": [["Ga", "2a", 0.75, 0.25, 0], ["Zr", "2c", 0.25, 0.25, 0.2851], ["S", "2c", 0.25, 0.25, 0.6185]]}}, "values": {"formation_energy_eV_per_atom": -1.239, "energy_above_hull_meV_per_atom": 29, "cohesive_energy_eV_per_atom": 5.07, "band_gap_eV": 0.0, "states_at_fermi_level_per_eV_per_atom": 0.4, "unenhanced_sommerfeld_coefficient_mJ_per_K2_per_mol_of_atoms": 0.94, "density_g_per_cm3": 5.96, "volume_Å3_per_atom": 17.91, "magnetic_order": "none", "dimensions_of_bonding": 3, "is_polar": false, "nearest_neighbours_Å": {"Ga–Ga": 2.54, "Zr–S": 2.66}, "neighbours": {"Ga": "4 Ga at 2.54 Å and 4 Zr at 2.97 Å", "Zr": "5 S (4 at 2.66 and 1 at 2.80 Å), 4 Ga at 2.97 Å and 4 Zr at 3.59 Å", "S": "5 Zr (4 at 2.66 and 1 at 2.80 Å) [SZr₅ square pyramid]"}, "lowest_mixture_of_other_formulas": [{"formula": "Zr2S3", "space_group": "C2/m", "share_of_atoms": 0.556, "formation_energy_eV_per_atom": -1.866, "structure_is_by_analogy": true}, {"formula": "ZrGa3", "space_group": "I4/mmm", "share_of_atoms": 0.444, "formation_energy_eV_per_atom": -0.521, "structure_is_from": "the Materials Project"}], "energy_above_that_mixture_meV_per_atom": 29}, "notes_on_the_results": {"notes": ["Through its 5 S, Zr shares edges with 8 Zr, and corners with 4 Zr (Zr–S–Zr 145°). That count leaves out Ga.", "The formation energy is relative to α-Ga, ω-Zr (lower in r²SCAN than its usual form) and orthorhombic S₈.", "No lower state came from starting with parallel spins."]}, "run_times": {"relaxation_and_ground_state": ["The learned potential PET-MAD, first guess at the structure, which DFT may not use (6 atoms): 11 s on 4 vCPUs (AMD EPYC).", "r²SCAN single point, 5 runs (6 atoms): from 6 s (294 k-points, light settings) to 9 s (784 k-points) on 4 vCPUs (AMD EPYC), summing to 39 s.", "r²SCAN relaxation (6 atoms, 384 k-points, 5 steps): 12 s on 4 vCPUs (AMD EPYC).", "r²SCAN single point with band energies (6 atoms, 384 k-points, bands at 205 k-points): 10 s on 4 vCPUs (AMD EPYC).", "Together these used 4.8 vCPU-minutes."]}}